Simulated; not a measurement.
{"formula": "NbV2Se4S2", "space_group": "P3m1", "property": "relaxed structure and formation energy", "method": {"name": "r²SCAN+rVV10", "program": "dft", "known_error": "On layered crystals in our tests, it missed measured formation enthalpies by 0.08 eV per atom and volumes by 1.9% on average. Its competing phases and elements may have used any of our builds. Put on one zero, their energies agreed within 0.13 meV per atom in nine of ten, but about one magnetic run in fifty ended in another state."}, "notes": ["A learned potential took the relaxation's first steps, and DFT finished it. No distortion of lower symmetry was looked for, except any that an order of spins or orbitals brings, so the crystal may be unstable against one.", "The hull is built from a list of measured and predicted phases of these elements, in the same method. Most of those were relaxed by a learned potential and then loosely by DFT, which in a few left the potential's cell as it was.", "In our tests the cohesive energies of 22 transition metals missed by 0.4 eV per atom on average, and a compound carries its elements' errors in proportion.", "The states at the Fermi level are averaged over about 0.1 eV.", "A label such as V1 counts that element's sites, in the structure's order.", "The formation energy is relative to bcc Nb, bcc V, trigonal Se and orthorhombic S₈.", "Our list of phases has no other structure of this formula, so none was compared.", "Without a U, r²SCAN+rVV10 can turn an insulating sulfide or selenide with moments into a metal, as r²SCAN did GaV₄S₈ in our tests, though most such metals had no gap in HSE06 either.", "r²SCAN+rVV10 can give a metal moments that are too large, or that the real one lacks, and can choose the wrong order."], "caution": "Some of these results are doubtful; see the notes after them.", "structure": {"cell": {"a": 3.336, "c": 19.478}, "sites": [["Nb", "1a", 0, 0, 0], ["V", "1a", 0, 0, 0.3485], ["V", "1b", "1/3", "2/3", 0.6774], ["Se", "1a", 0, 0, 0.5962], ["Se", "1a", 0, 0, 0.7585], ["Se", "1b", "1/3", "2/3", 0.2674], ["Se", "1b", "1/3", "2/3", 0.4298], ["S", "1b", "1/3", "2/3", 0.0802], ["S", "1b", "1/3", "2/3", 0.9197]], "relaxed_in": "r²SCAN+rVV10", "before_relaxation": {"source": "a calculated one from the Alexandria database", "space_group": "P3m1", "cell": {"a": 3.348, "c": 20.905}, "sites": [["Nb", "1a", 0, 0, 0], ["V", "1a", 0, 0, 0.3471], ["V", "1b", "1/3", "2/3", 0.6768], ["Se", "1a", 0, 0, 0.6003], ["Se", "1a", 0, 0, 0.7533], ["Se", "1b", "1/3", "2/3", 0.2706], ["Se", "1b", "1/3", "2/3", 0.4237], ["S", "1b", "1/3", "2/3", 0.0751], ["S", "1b", "1/3", "2/3", 0.9249]]}}, "values": {"formation_energy_eV_per_atom": -0.967, "energy_above_hull_meV_per_atom": 49, "cohesive_energy_eV_per_atom": 4.7, "band_gap_eV": 0.0, "states_at_fermi_level_per_eV_per_atom": 0.24, "unenhanced_sommerfeld_coefficient_mJ_per_K2_per_mol_of_atoms": 0.56, "density_g_per_cm3": 5.08, "volume_Å3_per_atom": 20.86, "magnetic_order": "ferrimagnetic", "kind_of_order_is_decided_in_this_method": false, "net_moment_μB_per_formula_unit": 0.82, "dimensions_of_bonding": 2, "is_polar": true, "nearest_neighbours_Å": {"Nb–S": 2.48, "V–Se": 2.49}, "neighbours": {"Nb": "6 S at 2.48 Å and 6 Nb at 3.34 Å [NbS₆ trigonal prism]", "V1 and V2": "6 Se at 2.49 Å and 6 V at 3.34 Å [VSe₆ trigonal prism]", "Se1, Se2, Se3 and Se4": "3 V at 2.49 Å", "S1 and S2": "3 Nb at 2.48 Å"}, "lowest_mixture_of_other_formulas": [{"formula": "NbVSe5", "space_group": "P2_1/m", "share_of_atoms": 0.563, "formation_energy_eV_per_atom": -0.832, "structure_is_by_analogy": true}, {"formula": "V3S4", "space_group": "C2/m", "share_of_atoms": 0.314, "formation_energy_eV_per_atom": -1.323, "structure_is_from": "the Materials Project"}, {"formula": "Nb3VS6", "space_group": "P6_322", "share_of_atoms": 0.071, "formation_energy_eV_per_atom": -1.431, "structure_is_from": "the Materials Project"}, {"formula": "Nb2Se9", "space_group": "P-1", "share_of_atoms": 0.052, "formation_energy_eV_per_atom": -0.589, "structure_is_from": "the Materials Project"}], "energy_above_that_mixture_meV_per_atom": 49}, "notes_on_the_results": {"notes": ["Through its 6 S, Nb shares edges with 6 Nb. Through its 6 Se, each V shares edges with 6 V.", "The strongest bonds, judged by their lengths, form layers, and the shortest contact between those is Se–S at 3.65 Å.", "The magnetic order is undecided, since the lowest states are too close to rank with confidence.", "It has no gap, as the valence and conduction bands overlap, by at least 0.65 eV."]}, "run_times": {"relaxation_and_ground_state": ["The learned potential PET-OMat, first guess at the structure, which DFT may not use (9 atoms): 9 s on 4 vCPUs (AMD EPYC).", "r²SCAN+rVV10 single point, 13 runs (9 atoms): from 10 s (225 k-points, light settings) to 22 s (225 k-points, spin-polarised, light settings) on 4 vCPUs (AMD EPYC), summing to 3.8 min.", "r²SCAN+rVV10 single point, 15 runs (spin-polarised, light settings): from 8 s (9 atoms, 288 k-points) to 2.9 min (36 atoms, 72 k-points) on 16 vCPUs (AMD EPYC), summing to 7.5 min.", "r²SCAN+rVV10 relaxation, 7 runs (spin-polarised): from 14 s (9 atoms, 242 k-points, 2 steps) to 36 s (18 atoms, 225 k-points, 5 steps) on 16 vCPUs (AMD EPYC), summing to 2.5 min.", "r²SCAN+rVV10 relaxation (9 atoms, 450 k-points, spin-polarised, 4 steps): 5.9 min on 16 vCPUs (AMD EPYC).", "r²SCAN+rVV10 relaxation (18 atoms, 225 k-points, spin-polarised, 4 steps): 6.4 min on 32 vCPUs (AMD EPYC).", "r²SCAN+rVV10 single point with band energies, 4 runs (9 atoms, 450 k-points, spin-polarised): from 31 s (bands at 172 k-points) to 64 s (bands at 439 k-points) on 16 vCPUs (AMD EPYC), summing to 3.2 min.", "r²SCAN+rVV10 single point with band energies, 3 runs (9 atoms, 450 k-points, spin-polarised): from 78 s (bands at 21 k-points) to 2.1 min (bands at 439 k-points) on 16 vCPUs (AMD EPYC), summing to 4.9 min.", "Together these used 10 vCPU-hours."]}}